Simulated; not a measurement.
{"formula": "La2IrGa2", "space_group": "C2/m", "property": "Bader charges", "method": {"name": "r²SCAN, with Bader's analysis of the density", "program": "our DFT code", "known_error": "In our tests on over 100 crystals, our DFT code's and VASP's mean charges of an element differed by 0.01 e in the median, and by about 0.3 e at most, in perchlorates, where our DFT code's match a calculation with all the electrons."}, "notes": ["Sites are numbered by element in the order of the structure's list, and are given only where an element's atoms differ by 0.05 e or more.", "A Bader charge is not an oxidation state: in a salt it's usually smaller, and in an alloy it also counts how the atoms share the space.", "Our own script averages the atoms' charges, and gives any maximum of the density on a bond between two like atoms of a non-metal or metalloid to those atoms.", "Electrons between the atoms, as in an electride, count as an atom's unless the density has a maximum there.", "The values leave out spin–orbit coupling."], "structure": {"cell": {"a": 11.197, "b": 4.333, "c": 10.862, "beta": 114.01}, "sites": [["La", "4i", -0.0041, 0, 0.3366], ["La", "4i", 0.1894, 0, 0.1206], ["Ir", "4i", 0.2879, 0, 0.6738], ["Ga", "4i", 0.3171, 0, 0.4475], ["Ga", "4i", 0.483, 0, 0.1154]], "relaxed_in": "r²SCAN", "starting_structure": "a calculated one from the Alexandria database"}, "values": {"mean_charges_e": {"La": 1.35, "Ir": -1.67, "Ga": -0.52}, "charges_of_unlike_sites_e": {"La1": 1.38, "La2": 1.32, "Ga1": -0.05, "Ga2": -0.98}, "mean_basin_volumes_Å3": {"La": 24.1, "Ir": 26.8, "Ga": 22.7}}, "ground_state": {"method": "r²SCAN", "program": "our DFT code", "energy_above_hull_meV_per_atom": 48, "magnetic_order": "none"}, "run_times": {"this_property": ["Our DFT code, r²SCAN single point with Bader charges (10 atoms, 400 k-points): 24 s on 16 vCPUs (AMD EPYC)."]}}